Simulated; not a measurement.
{"formula": "ScTiCoRh", "space_group": "P4mm", "property": "orbital make-up of the electronic states", "method": {"name": "r²SCAN, with Löwdin's projections of the states", "program": "our DFT code", "known_error": "In our tests on 61 crystals, our DFT code and VASP agreed within 0.05 eV on a centre and 1 point on a share nine times in ten, but another choice of orbitals often changes a share by 10 to 60% of itself, and typically moves a centre by 0.1 eV, or by 0.3 for an early metal's d and 0.7 for a metal's p."}, "notes": ["Our DFT code projects the states on free atoms' orbitals, made orthogonal by Löwdin's method, and our own script averages over energy, so counts and shares are approximate.", "A shell's centre is the mean energy of the middle 80% of its filled states, over all its element's atoms, and its marks are the means around their 10% and 90% points. Its count includes its share of the bonds, so a formally empty shell has one too.", "Energies are from the Fermi level, and states are counted down to −12 eV, or −17 for Sc 3d and Ti 3d. A shell may have gaps between its marks, so its centre is a mean and needn't be a level. Weight in a distant band can pull a mark far out, and the centre too.", "Densities of states are of both spins, and are converged to about 5%, except beside narrow peaks and in dips. Those at the Fermi level are averaged over about 0.1 eV, so beside a steep edge they take in its tail.", "The rest of the states lies in shells that aren't named, such as most elements' outer s, or in no orbital, as between the atoms. Most metals' empty p shells aren't projected on, so their neighbours' counts and shares take in part of that weight.", "The d shell of Sc is wide enough to take in part of the neighbours' states, so its weight in the filled states and at the Fermi level can be too high.", "The remaining notes are on the crystal's structure and ground state.", "r²SCAN puts the magnetic metals Cr, Fe and Co too low in energy beside many of their compounds, so one that has been made can seem unstable, most of all where that element is among its competing phases.", "r²SCAN can give a metal moments that are too large, or that the real one lacks, and can choose the wrong order."], "values": {"filled_shells": {"Sc 3d": {"electrons_per_atom": 1.9, "centre_eV": -2.36, "lower_mark_eV": -4.3, "upper_mark_eV": -0.6}, "Ti 3d": {"electrons_per_atom": 2.8, "centre_eV": -2.55, "lower_mark_eV": -4.4, "upper_mark_eV": -0.6}, "Co 3d": {"electrons_per_atom": 7.8, "centre_eV": -2.43, "lower_mark_eV": -3.8, "upper_mark_eV": -1.4}, "Rh 4d": {"electrons_per_atom": 8.4, "centre_eV": -3.28, "lower_mark_eV": -4.5, "upper_mark_eV": -1.9}}, "states_at_the_fermi_level_per_eV_per_atom": 0.43, "mean_states_per_eV_per_atom_in_ranges_from_the_fermi_level": {"−1.5 to 0 eV": 0.61, "−0.3 to 0 eV": 0.39, "0 to 0.3 eV": 0.53, "0 to 1.5 eV": 1.18}, "shares_at_the_fermi_level_percent": {"Ti 3d": 38, "Sc 3d": 19, "Rh 4d": 11, "Co 3d": 10, "the rest": 21}, "states_at_the_fermi_level_per_eV_per_atom_of_its_element": {"Sc 3d": 0.34, "Ti 3d": 0.66, "Co 3d": 0.17, "Rh 4d": 0.2}}, "structure": {"cell": {"a": 3.085, "c": 6.343}, "sites": [["Sc", "1a", 0, 0, 0], ["Ti", "1a", 0, 0, 0.4825], ["Co", "1b", 0.5, 0.5, 0.2666], ["Rh", "1b", 0.5, 0.5, 0.7241]], "relaxed_in": "r²SCAN", "starting_structure": "a calculated one from the Alexandria database"}, "ground_state": {"method": "r²SCAN", "program": "our DFT code", "energy_above_hull_meV_per_atom": 76, "magnetic_order": "ferromagnetic"}, "notes_on_the_results": {"notes": ["Within 1.5 eV of the Fermi level the density of states, per eV and atom and averaged over about 0.1 eV, is highest (1.96) at the upper end of that range. Within 1.5 eV of the Fermi level it is lowest (0.36) at −0.90 eV."]}, "run_times": {"this_property": ["Our DFT code, r²SCAN single point with density of states (4 atoms, 864 k-points, 4,851-point k-mesh for the density of states, spin-polarised): 99 s on 4 vCPUs (Intel Xeon)."]}}